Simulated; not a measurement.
{"formula": "MgAu14Zn", "space_group": "P4/mmm", "property": "Bader charges", "method": {"name": "r²SCAN, with Bader's analysis of the density", "program": "our DFT code", "known_error": "In our tests on over 100 crystals, our DFT code's and VASP's mean charges of an element differed by 0.01 e in the median, and by about 0.3 e at most, in perchlorates, where our DFT code's match a calculation with all the electrons."}, "notes": ["Sites are numbered by element in the order of the structure's list, and are given only where an element's atoms differ by 0.05 e or more.", "A Bader charge is not an oxidation state: in a salt it's usually smaller, and in an alloy it also counts how the atoms share the space.", "Our own script averages the atoms' charges, and gives any maximum of the density on a bond between two like atoms of a non-metal or metalloid to those atoms.", "Electrons between the atoms, as in an electride, count as an atom's unless the density has a maximum there.", "The values leave out spin–orbit coupling."], "values": {"mean_charges_e": {"Mg": 1.65, "Au": -0.17, "Zn": 0.73}, "charges_of_unlike_sites_e": {"Au1": -0.03, "Au2": -0.05, "Au3": -0.02, "Au4": -0.33, "Au5": -0.2}, "mean_basin_volumes_Å3": {"Mg": 5.5, "Au": 18.5, "Zn": 11.5}}, "structure": {"cell": {"a": 5.788, "c": 8.236}, "sites": [["Mg", "1a", 0, 0, 0], ["Au", "1b", 0, 0, 0.5], ["Au", "1d", 0.5, 0.5, 0.5], ["Au", "2e", 0, 0.5, 0.5], ["Au", "2f", 0, 0.5, 0], ["Au", "8r", 0.2508, 0.2508, 0.2434], ["Zn", "1c", 0.5, 0.5, 0]], "relaxed_in": "r²SCAN", "starting_structure": "a calculated one from the Alexandria database"}, "ground_state": {"method": "r²SCAN", "program": "our DFT code", "energy_above_hull_meV_per_atom": 11, "magnetic_order": "none"}, "run_times": {"this_property": ["Our DFT code, r²SCAN single point with Bader charges (16 atoms, 768 k-points): 35 s on 16 vCPUs (Intel Xeon)."]}}